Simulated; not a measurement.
{"material": "amorphous Ga₈₉Sn₁₁ oxide", "nominal_atomic_percent": {"Ga": 34.83, "O": 60.86, "Sn": 4.31}, "how_its_cells_were_made": "The learned potential PET-MAD-S 1.6 cooled 6 melts of about 98 atoms (starting temperature 2800 to 3300 K) at 62 to 72 K/ps, with its pressure corrected to DFT's, to 45% of their starting temperature, and then to 300 K in a few ps. VASP, in r²SCAN+rVV10 without spin, then relaxed each glass's atoms and volume at 0 K. Springs kept the hot anions from pairing. So fast a quench leaves more disorder than a real glass has, and the composition may really crystallise or unmix.", "cell": "Number 2 of 6. One cell's values scatter about the glass's.", "atoms_in_the_cell": {"Ga": 34, "O": 59, "Sn": 4}, "structure": {"method": "A learned potential's quench, last relaxed in r²SCAN+rVV10 by our DFT code.", "cubic_cell_side_angstrom": 10.458, "positions_angstrom": {"Ga": [[3.18, 7.77, 8.86], [1.57, 0.51, 4.18], [6.84, 0.84, 7.63], [4.85, 4.9, 3.68], [6.65, 2.86, 5.16], [10.17, 0.67, 8.86], [0.12, 3.38, 10.22], [3.32, 0.91, 1.61], [1.34, 9.54, 6.89], [2.39, 8.22, 1.44], [9.66, 1.26, 6.07], [1.68, 4.77, 4.75], [1.05, 6.09, 7.15], [5.04, 9.39, 0.7], [8.24, 8.57, 4.14], [2.81, 4.76, 9.36], [9.13, 3.99, 4.02], [2.45, 4.09, 1.78], [7.32, 2.82, 9.88], [1.6, 2.57, 7.29], [0.05, 8.0, 9.51], [8.99, 3.79, 6.96], [7.12, 3.29, 2.11], [0.26, 0.21, 1.25], [8.99, 0.9, 3.24], [0.81, 7.67, 4.12], [4.87, 3.35, 7.74], [8.6, 8.68, 7.02], [3.46, 0.48, 8.6], [5.15, 9.03, 6.73], [6.61, 7.83, 9.17], [8.01, 0.07, 0.31], [5.25, 7.67, 3.44], [8.61, 5.72, 9.14]], "O": [[3.42, 2.18, 7.74], [5.45, 4.07, 6.15], [8.85, 3.91, 9.8], [5.8, 3.4, 3.47], [10.2, 2.27, 7.76], [1.88, 4.2, 6.44], [4.12, 8.44, 2.09], [7.6, 1.81, 0.97], [0.05, 1.59, 0.06], [8.19, 0.85, 9.06], [10.01, 9.65, 10.12], [6.14, 2.34, 8.58], [7.07, 9.66, 6.77], [0.72, 4.4, 1.19], [1.49, 6.54, 5.39], [8.05, 2.4, 3.59], [3.19, 8.93, 7.42], [6.71, 9.26, 10.43], [8.96, 10.16, 1.87], [9.84, 6.54, 0.02], [2.87, 2.53, 1.06], [1.43, 7.04, 2.46], [5.14, 10.41, 7.99], [2.51, 6.18, 8.25], [9.96, 5.28, 7.7], [8.93, 10.27, 4.71], [6.18, 3.84, 0.61], [3.25, 5.35, 0.63], [7.51, 4.9, 7.79], [5.79, 7.37, 7.47], [3.03, 4.51, 3.5], [4.6, 8.96, 4.93], [3.71, 10.44, 10.38], [5.32, 6.33, 4.79], [0.34, 1.26, 3.0], [6.65, 8.9, 3.31], [7.82, 4.54, 5.23], [9.83, 10.1, 7.15], [8.45, 7.74, 8.6], [5.75, 1.25, 5.34], [1.29, 9.24, 4.93], [0.53, 7.91, 7.68], [9.57, 7.56, 3.3], [4.61, 4.7, 8.97], [5.2, 0.44, 1.95], [1.87, 8.02, 10.17], [7.89, 2.09, 6.53], [9.96, 3.07, 5.41], [4.71, 7.65, 9.95], [3.25, 0.92, 3.58], [1.23, 1.12, 5.91], [1.59, 0.29, 8.38], [1.85, 9.97, 1.82], [8.15, 7.45, 5.67], [8.47, 4.69, 2.35], [7.03, 6.31, 10.14], [5.36, 6.08, 2.3], [1.52, 3.57, 9.06], [0.21, 4.96, 3.68]], "Sn": [[6.66, 5.9, 6.27], [5.11, 0.15, 3.91], [10.06, 5.95, 1.95], [5.29, 5.59, 0.31]]}}, "density": {"method": "The volume that VASP's r²SCAN+rVV10 gave after the learned potential's quench.", "known_error": "It was 4% from the measured density (root mean square) in 45 oxide glasses and dense films.", "g_per_cm3": 5.5}, "thermal_conductivity": {"method": "Calculated by the harmonic theory of Allen and Feldman, in r²SCAN+rVV10 without spin, by our plane-wave PAW DFT code. That relaxed the cell's atoms again at its volume, to 0.003 eV/Å, and found its force constants by perturbation theory, at 500 eV and Γ. They were interpolated to 4×4×4 wavevectors, with the long-ranged forces of the Born charges. A mode's diffusivity sums its couplings to the others by the heat flux, and we gave that sum's delta function a Gaussian's standard deviation of 1.1 meV, which is four spacings of the lower half of the modes. The modes have Bose–Einstein statistics, and the structure is frozen at every temperature. Anharmonicity, the long free paths of sound waves, any electrons' heat and a film's interfaces are left out.", "known_error": "It usually reads low, and it failed its check on films. For about 55 bulk oxide glasses at room temperature, it gave a median 0.8 of the measured value, and 0.65 to 1.1 for eight in ten. About a quarter of those were measured as diffusivities, which we multiplied by our own heat capacities. For 19 oxide and nitride films the median was 0.8 too, but that range was 0.5 to 1.6, and it predicted the changes between one laboratory's films no better than assuming none. In–Zn and In–Ga–Zn oxides read 0.45 to 0.75, and no oxide of Hf or Zr could be checked. Other temperatures are nearly unchecked, and the cold values can be much lower still, as Si₃N₄'s was at 100 K.", "cautions": ["Some of these results are doubtful; see the notes after them."], "at_300_k_w_per_m_k": 0.903, "along_x_y_and_z_at_300_k_w_per_m_k": [0.905, 0.873, 0.931], "by_temperature_w_per_m_k": {"100 K": 0.473, "150 K": 0.645, "200 K": 0.763, "250 K": 0.845, "300 K": 0.903, "400 K": 0.975, "500 K": 1.01, "600 K": 1.04}, "notes_on_the_results": {"cautions": ["In this cell, some interpolated modes away from Γ are imaginary, and are left out."]}}, "dielectric_response": {"method": "Perturbation theory in r²SCAN+rVV10 by our DFT code, on a shifted 2×2×2 mesh, with the ions' part from the harmonic modes at Γ. One soft mode can dominate that part in a cell.", "known_error": "These weren't themselves checked against measurements. In 356 oxide cells both constants were a median 2% above those of a method in VASP, whose static constant erred by about 25% against measured oxides. That one was 1.6 to 1.8 times too high for five of nine films with much La or Zr, and only 0.4 to 0.6 of the four highest measured constants, those of Nb₂O₅, SrTa₂O₆, LaLuO₃ and a bismuth borate.", "electronic_dielectric_constant": 3.7, "static_dielectric_constant": 12.1, "mean_born_charges_e": {"Ga": 3.01, "O": -2.01, "Sn": 4.02}}, "run_times": ["r²SCAN+rVV10 relaxation, perturbation theory with a field and Allen–Feldman sums in our DFT code (97 atoms): 482 s on 16 vCPUs (AMD EPYC)."]}